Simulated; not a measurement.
{"formula": "CaAgP", "space_group": "Pnma", "property": "large polarons", "method": {"name": "r²SCAN, by Fröhlich's model and Feynman's solution of it, from the band masses, the Born charges and the vibrations at Γ", "program": "dft", "known_error": "In our tests on six simple semiconductors and halides, the electrons' coupling lay within 20% of the value that follows from measurements in five (listed by Devreese, arXiv:cond-mat/0004497) and was half of it in CuCl (whose measured phonon we took from memory), and holes, edges of d or f bands and compounds of Pb, Bi or Po weren't tested."}, "notes": ["Masses are in electron masses, at the polar phonons' energy from each band edge, and α is the Fröhlich coupling. The model leaves out short-range forces, which can trap a carrier whatever its α.", "Here k is in the reciprocal vectors of the cell that is given."], "caution": "Some of these results are doubtful; see the notes after them.", "structure": {"cell": {"a": 7.143, "b": 4.18, "c": 8.02}, "sites": [["Ca", "4c", 0.0313, 0.25, 0.1828], ["Ag", "4c", 0.141, 0.25, 0.5596], ["P", "4c", 0.2527, 0.25, 0.8759]], "relaxed_in": "r²SCAN", "starting_structure": "a calculated one from the Open Quantum Materials Database"}, "values": {"electron_frohlich_coupling": 0.329, "electron_polaron_binding_meV": 11, "electron_polaron_mass_m_e": 0.21, "hole_frohlich_coupling": 0.373, "hole_polaron_binding_meV": 12, "hole_polaron_mass_m_e": 0.22, "mean_longitudinal_polar_phonon_meV": 34}, "ground_state": {"method": "r²SCAN", "program": "dft", "energy_above_hull_meV_per_atom": 12, "magnetic_order": "none"}, "notes_on_the_results": {"notes": ["ε∞ is 11.45 and ε₀ is 19.4, and 1/ε∞ − 1/ε₀, as a mean over directions, is 0.0358. The longitudinal polar modes that screen most lie at about 35 meV.", "Electrons, at a point near k = (0, 0, 0.07): the conductivity mass is 0.20, and α uses ⟨√m⟩² = 0.20. Summed over the polar modes, α is 0.33, and with a mean phonon of 34 meV the length √(ħ/2mω) is 23.6 Å. The polaron is bound by 11.1 meV, and its mass is 0.21. Another valley at the zone-boundary point k = (0, 0.5, 0.5), 0.11 eV further from the gap, is left out.", "Holes, at Γ: the conductivity mass is 0.20, and α uses ⟨√m⟩² = 0.25. Summed over the polar modes, α is 0.37, and with a mean phonon of 33 meV the length √(ħ/2mω) is 21.3 Å. The polaron is bound by 12.4 meV, and its mass is 0.22. With the band's anisotropy, the coupling is taken to add to the polaron's mass as α = 0.47 would in a round band. By direction and band, the masses run from about 0.094 to 0.86 or more, so one mass stands for them only roughly.", "With so narrow a calculated gap, ε∞ and a light band's mass can be far off, and the polarons' values with them.", "The remaining notes are on the crystal's structure and ground state.", "The crystal lies 12 meV per atom above another structure of this formula, a measured one (COD 7209300) in space group P-62m.", "At its size, the gap in r²SCAN is typically 20 to 40% too narrow, by our tests, and can be under half the real one."]}, "run_times": {"this_property": ["r²SCAN DFPT Γ-point phonons, permittivity and Born charges with their ground state (12 atoms, 168 k-points, further k-points of its own for the field's response): 99 s on 16 vCPUs (Intel Xeon).", "r²SCAN single point with band energies (12 atoms, 108 k-points, bands at 106 k-points): 18 s on 16 vCPUs (Intel Xeon).", "r²SCAN single point with band energies, 5 runs (12 atoms, 108 k-points): from 16 s (bands at 1 k-point) to 28 s (bands at 56 k-points) on 4 vCPUs (Intel Xeon), summing to 95 s.", "Together these used 38 vCPU-minutes."]}}